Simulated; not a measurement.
{"formula": "Rb2ReO2F4", "space_group": "C2/m", "property": "relaxed structure and formation energy", "method": {"name": "r²SCAN", "program": "dft", "known_error": "On oxides and halides in our tests, it missed measured formation enthalpies by 0.07 eV per atom and volumes by 1% on average. Its competing phases and elements may have used any of our builds. Put on one zero, their energies agreed within 0.13 meV per atom in nine of ten, but about one magnetic run in fifty ended in another state."}, "notes": ["A learned potential took the relaxation's first steps, and DFT finished it. No distortion of lower symmetry was looked for, except any that an order of spins or orbitals brings, so the crystal may be unstable against one.", "The values with spin–orbit coupling rest on a further run, with no atom moved and the spins started along c. All the others leave it out.", "The hull is built from a list of measured and predicted phases of these elements, in the same method. Most of those were relaxed by a learned potential and then loosely by DFT, which in a few left the potential's cell as it was.", "In our tests the cohesive energies of 22 transition metals missed by 0.4 eV per atom on average, and a compound carries its elements' errors in proportion.", "The formation energy is relative to bcc Rb, hcp Re, O₂ molecules and F₂ molecules.", "Its gap is called direct or indirect in the zone of the magnetic cell, which is twice as large as the crystal's primitive cell and folds its bands.", "The magnetic orders were compared without spin–orbit coupling, which is strong on Re, and can change which is lowest.", "r²SCAN can choose the wrong magnetic order, or give one to a crystal that really has none."], "caution": "Some of these results are doubtful; see the notes after them.", "values": {"formation_energy_eV_per_atom": -2.518, "energy_above_hull_meV_per_atom": 35, "cohesive_energy_eV_per_atom": 4.54, "band_gap_eV": 1.95, "gap_is_direct": true, "least_direct_gap_eV": 1.95, "density_g_per_cm3": 5.19, "volume_Å3_per_atom": 16.54, "magnetic_order": "antiferromagnetic", "kind_of_order_is_decided_in_this_method": true, "net_moment_μB_per_formula_unit": 0.0, "formation_energy_with_spin_orbit_eV_per_atom": -2.511, "band_gap_with_spin_orbit_eV": 1.85, "dimensions_of_bonding": 3, "is_polar": false, "nearest_neighbours_Å": {"Re–O": 1.77, "Re–F": 1.95, "Rb–F": 2.95}, "neighbours": {"Rb": "8 F at 2.95 to 3.11 Å and 4 O (1 at 3.00, 2 at 3.05 and 1 at 3.18 Å) [RbF₈O₄ anticuboctahedron]", "Re": "2 O at 1.77 Å (180° apart) and 4 F at 1.95 Å [ReO₂F₄ octahedron, angles 86 to 94°]", "O": "1 Re at 1.77 Å and 4 Rb (1 at 3.00, 2 at 3.05 and 1 at 3.18 Å)", "F": "1 Re at 1.95 Å and 4 Rb at 2.95 to 3.11 Å"}, "shortest_distances_of_other_pairs_Å": {"Rb–Re": 3.74, "Rb–Rb": 3.91}, "lowest_mixture_of_other_formulas": [{"formula": "Rb3ReF8", "space_group": "P6_3mc", "share_of_atoms": 0.667, "formation_energy_eV_per_atom": -2.795, "structure_is_by_analogy": true}, {"formula": "RbReO4", "space_group": "I4_1/a", "share_of_atoms": 0.333, "formation_energy_eV_per_atom": -2.05, "structure_is_from": "the Materials Project"}], "energy_above_that_mixture_meV_per_atom": 29}, "structure": {"cell": {"a": 10.334, "b": 6.008, "c": 4.795, "beta": 91.27}, "sites": [["Rb", "4i", 0.3306, 0, 0.6978], ["Re", "2a", 0, 0, 0], ["O", "4i", 0.1417, 0, 0.2137], ["F", "8j", 0.0754, 0.2374, 0.7772]], "relaxed_in": "r²SCAN", "before_relaxation": {"source": "a calculated one, made by putting other elements into a structure from the Materials Project or the Crystallography Open Database and relaxing it with the learned potential PET-OMat", "space_group": "C2/m", "cell": {"a": 10.564, "b": 6.112, "c": 4.977, "beta": 92.05}, "sites": [["Rb", "4i", 0.331, 0, 0.6942], ["Re", "2a", 0, 0, 0], ["O", "4i", 0.1382, 0, 0.2201], ["F", "8j", 0.0773, 0.2363, 0.7866]]}}, "notes_on_the_results": {"notes": ["The lowest orders that were compared lie within 1 meV per magnetic atom of each other, so in this method the crystal would order only below about 10 K, if at all, unless other pairs of spins couple more strongly.", "The crystal lies 35 meV per atom above another structure of this formula, one built by analogy with a form of Rb₂MoO₂F₄, in space group Cmc2_1. That structure has a formation energy of −2.553 eV per atom and 16.8 Å³ per atom, and is listed with 18 atoms in its primitive cell. On its own mesh of k-points, that structure's gap is 1.1 eV in r²SCAN (a full calculation may find another magnetic order, and a gap that differs by about 1 eV).", "Without a U, the gap in r²SCAN of a compound with moments on an open d shell can be several times too narrow."]}, "run_times": {"relaxation_and_ground_state": ["The learned potential PET-MAD, first guess at the structure, which DFT may not use (9 atoms): 8 s on 4 vCPUs (Intel Xeon).", "r²SCAN single point, 7 runs: from 6 s (9 atoms, 72 k-points, light settings) to 17 s (18 atoms, 36 k-points, spin-polarised, light settings) on 4 vCPUs (Intel Xeon), summing to 81 s.", "r²SCAN single point, 5 runs (spin-polarised): from 5 s (18 atoms, 32 k-points, light settings) to 21 s (18 atoms, 128 k-points) on 16 vCPUs (Intel Xeon), summing to 60 s.", "r²SCAN relaxation (9 atoms, 72 k-points, spin-polarised, 6 steps): 9 s on 16 vCPUs (Intel Xeon).", "r²SCAN single point with band energies, 3 runs (18 atoms, spin-polarised): from 12 s (24 k-points, bands at 15 k-points) to 39 s (128 k-points, bands at 59 k-points) on 16 vCPUs (Intel Xeon), summing to 87 s.", "r²SCAN+SOC single point with band energies (18 atoms, 24 k-points, bands at 15 k-points): 43 s on 16 vCPUs (Intel Xeon).", "Together these used 59 vCPU-minutes."]}}